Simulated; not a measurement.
{"material": "amorphous Sc₁O₀.₉₁N₀.₃₉ on SiGe", "family": "amorphous insulators on silicon, germanium and other cubic channels", "design": {"channel": "SiGe", "host": "Sc", "guest": null, "share": 0.4, "nitrogen": 0.3}, "what": "one periodic stack of amorphous Sc₁O₀.₉₁N₀.₃₉ and SiGe(001), with two interfaces", "formula": "Sc56Ge44N26O61Si44", "method": "A stack is periodic, with two abrupt interfaces on SiGe(001), and has no native oxide, interlayer, hydrogen or fixed charge. The insulator has just enough extra anions to take the electrons of the faces' cut bonds. The channel is an unstrained, ordered cell of eight atoms, and not a random alloy. The insulator was melted and quenched between the faces by the learned potential PET-MAD, with every mass set to 25 u, under restraints that keep the channel whole, its back bonds free of anions, the anions apart and the film unpolarised. Then r²SCAN relaxed it for up to about eight steps at one k-point, with the channel's inner planes held, and lined up the two sides by the potentials at their atoms. The insulator's edges are medians over 6 cells of the glass alone, which PET-MAD quenched and r²SCAN relaxed. They are from PBE0 with 1/ε∞ of exact exchange, in one snapshot of PET-MAD's zero-point and 300 K vibrations. The channel's edges are HSE06's at r²SCAN's lattice, with the valence edge raised as spin–orbit coupling raises r²SCAN's. The code is our DFT code, but for the channel's lattice and spin–orbit shift and the glass's ε∞, which are VASP's.", "check_against_measurements": {"summary": "This method failed its check, against internal photoemission from one group on 12 channels and photoemission from seven groups on silicon. Between channels, a change in the insulator's conduction edge over the channel's valence edge was 0.68 eV off (root mean square), where 0.5 was allowed and predicting no change gives 0.70. A change of insulator was 0.69 eV off for electrons, against 0.64, and 0.87 for holes, against 0.92. Without silica, both were about twice as far off as predicting no change. Against internal photoemission, the conduction edges of insulators other than silica lay 0.5 eV too low on silicon, on average, and 0.5 eV too high on germanium. Barriers for holes were 0.7 eV too high on average, and Al₂O₃'s and HfO₂'s on silicon 0.9 to 2.3 eV too high. Nine of the alloy channels weren't compared, SiGe among them. The channel's gap, which the barrier for electrons subtracts, is unchecked, as are the density, the permittivity and the bonds.", "properties": {}}, "caveats": ["The potential feels no long-range field, and it sets where the ions near the interface end up, and so the interface's dipole. Melting eight pairs again in r²SCAN moved their mean barriers by up to 0.7 eV, and the standard errors leave that out.", "A stack has a gap if r²SCAN gives it over 0.3 eV at its one k-point. The others are averaged in, and the mean is unsound if they are the majority.", "By our own rule, a cell is partly crystallised if its cations' strongest Bragg peak is over half a perfect crystal's. Glassy ones have 0.15 to 0.4 of it, and some lie between.", "The hybrid's gaps of these glasses can miss those of real films by about 2 eV either way. Silica's is 9.9 eV against a measured 8.9 (Afanas'ev and Stesmans, 2000)."], "this_stack": {"electron_barrier_ev": 2.119, "hole_barrier_ev": 0.969, "r2scan_gap_at_one_k_point_ev": 0.103}, "mean_of_all_stacks": {"electron_barrier_ev": 1.662, "hole_barrier_ev": 1.426, "percent_with_a_gap": 50.0}, "partly_crystallised": false, "strongest_bragg_peak_of_the_cations": 0.379, "mean_atom_of_the_channel_faces": {"bonds_to_insulator_anions": 1.812, "bonds_to_insulator_cations": 0.125, "bonds_along_the_face": 0.125, "share_with_under_four_bonds": 0.062}, "largest_force_left_ev_angstrom": 0.097, "quench_ps": 13.8, "structure_from_learned_potential": {"lattice_angstrom": [[11.106, 0.0, 0.0], [0.0, 11.106, 0.0], [0.0, 0.0, 31.548]], "sites_fractional": [["Si", 0.9827, 0.981, 0.441], ["Ge", 0.2345, 0.2555, 0.4388], ["Si", 0.9781, 0.4964, 0.4418], ["Ge", 0.2817, 0.7691, 0.4385], ["Si", 0.4882, 0.9868, 0.4389], ["Ge", 0.79, 0.2715, 0.4507], ["Si", 0.47, 0.4731, 0.4385], ["Ge", 0.7597, 0.7925, 0.4435], ["Si", 0.1147, 0.3853, 0.3949], ["Ge", 0.3705, 0.1255, 0.3969], ["Si", 0.1225, 0.8746, 0.3983], ["Ge", 0.3855, 0.6236, 0.3929], ["Si", 0.6251, 0.3646, 0.4028], ["Ge", 0.8858, 0.1311, 0.3974], ["Si", 0.6254, 0.8882, 0.3933], ["Ge", 0.87, 0.637, 0.3995], ["Si", 0.0044, 0.2528, 0.3516], ["Ge", 0.2447, 0.9999, 0.3527], ["Si", 0.0023, 0.7483, 0.3537], ["Ge", 0.2461, 0.5038, 0.3515], ["Si", 0.5044, 0.2476, 0.3543], ["Ge", 0.7531, 0.011, 0.3519], ["Si", 0.5094, 0.7535, 0.3514], ["Ge", 0.7438, 0.5008, 0.3562], ["Si", 0.1223, 0.125, 0.308], ["Ge", 0.3778, 0.375, 0.308], ["Si", 0.1223, 0.625, 0.308], ["Ge", 0.3778, 0.875, 0.308], ["Si", 0.6223, 0.125, 0.308], ["Ge", 0.8778, 0.375, 0.308], ["Si", 0.6223, 0.625, 0.308], ["Ge", 0.8778, 0.875, 0.308], ["Si", 0.0027, 0.0, 0.264], ["Ge", 0.2472, 0.25, 0.264], ["Si", 0.0027, 0.5, 0.264], ["Ge", 0.2472, 0.75, 0.264], ["Si", 0.5027, 0.0, 0.264], ["Ge", 0.7472, 0.25, 0.264], ["Si", 0.5027, 0.5, 0.264], ["Ge", 0.7472, 0.75, 0.264], ["Si", 0.1223, 0.375, 0.22], ["Ge", 0.3778, 0.125, 0.22], ["Si", 0.1223, 0.875, 0.22], ["Ge", 0.3778, 0.625, 0.22], ["Si", 0.6223, 0.375, 0.22], ["Ge", 0.8778, 0.125, 0.22], ["Si", 0.6223, 0.875, 0.22], ["Ge", 0.8778, 0.625, 0.22], ["Si", 0.0027, 0.25, 0.176], ["Ge", 0.2472, 0.0, 0.176], ["Si", 0.0027, 0.75, 0.176], ["Ge", 0.2472, 0.5, 0.176], ["Si", 0.5027, 0.25, 0.176], ["Ge", 0.7472, 0.0, 0.176], ["Si", 0.5027, 0.75, 0.176], ["Ge", 0.7472, 0.5, 0.176], ["Si", 0.1223, 0.125, 0.132], ["Ge", 0.3778, 0.375, 0.132], ["Si", 0.1223, 0.625, 0.132], ["Ge", 0.3778, 0.875, 0.132], ["Si", 0.6223, 0.125, 0.132], ["Ge", 0.8778, 0.375, 0.132], ["Si", 0.6223, 0.625, 0.132], ["Ge", 0.8778, 0.875, 0.132], ["Si", 0.0105, 0.9886, 0.0878], ["Ge", 0.2538, 0.2454, 0.0876], ["Si", 0.0059, 0.4972, 0.0856], ["Ge", 0.2507, 0.7489, 0.0851], ["Si", 0.5059, 0.9932, 0.0868], ["Ge", 0.7554, 0.2463, 0.0887], ["Si", 0.5055, 0.4955, 0.0889], ["Ge", 0.7548, 0.7477, 0.0875], ["Si", 0.136, 0.3719, 0.0428], ["Ge", 0.3823, 0.1175, 0.0428], ["Si", 0.1211, 0.8667, 0.0379], ["Ge", 0.3895, 0.621, 0.0435], ["Si", 0.6338, 0.3767, 0.0463], ["Ge", 0.8913, 0.1192, 0.0469], ["Si", 0.628, 0.8661, 0.0423], ["Ge", 0.8861, 0.6303, 0.041], ["Si", 0.0306, 0.2245, 0.0033], ["Ge", 0.2394, 0.0085, 0.9934], ["Si", 0.0216, 0.7239, 0.9886], ["Ge", 0.2479, 0.5163, 0.9962], ["Si", 0.5321, 0.231, 0.0058], ["Ge", 0.7408, 0.0199, 0.0013], ["Si", 0.5507, 0.7014, 0.001], ["Ge", 0.7201, 0.5375, 0.0022], ["O", 0.7485, 0.9692, 0.5567], ["Sc", 0.071, 0.1592, 0.6285], ["Sc", 0.3395, 0.5915, 0.6003], ["Sc", 0.2344, 0.4704, 0.7715], ["N", 0.4106, 0.7304, 0.6419], ["O", 0.9362, 0.288, 0.973], ["N", 0.4005, 0.5041, 0.7145], ["O", 0.2801, 0.2277, 0.8998], ["Sc", 0.7588, 0.4348, 0.7534], ["Sc", 0.4915, 0.7203, 0.5052], ["O", 0.0034, 0.5872, 0.573], ["N", 0.685, 0.6431, 0.6265], ["N", 0.7038, 0.2723, 0.7839], ["O", 0.6572, 0.7413, 0.4828], ["Sc", 0.8903, 0.0283, 0.8977], ["Sc", 0.3189, 0.1041, 0.6905], ["N", 0.2083, 0.2802, 0.6231], ["O", 0.4858, 0.5315, 0.4852], ["N", 0.3056, 0.4863, 0.9435], ["Sc", 0.8058, 0.4949, 0.632], ["N", 0.9382, 0.3379, 0.6331], ["O", 0.6274, 0.1328, 0.9845], ["Sc", 0.158, 0.5555, 0.9165], ["O", 0.4275, 0.219, 0.657], ["Sc", 0.2553, 0.7193, 0.8257], ["O", 0.7475, 0.1551, 0.6203], ["Sc", 0.3957, 0.1028, 0.8688], ["N", 0.2136, 0.0863, 0.8395], ["O", 0.5011, 0.7466, 0.9561], ["Sc", 0.0871, 0.9781, 0.8123], ["N", 0.1787, 0.5346, 0.6447], ["N", 0.5479, 0.4727, 0.8856], ["Sc", 0.8214, 0.9255, 0.7721], ["O", 0.1939, 0.0991, 0.7409], ["Sc", 0.5456, 0.86, 0.7252], ["O", 0.1489, 0.8232, 0.7886], ["Sc", 0.1498, 0.2824, 0.8518], ["N", 0.0113, 0.3068, 0.8058], ["O", 0.2664, 0.2314, 0.5384], ["O", 0.0339, 0.94, 0.8746], ["N", 0.4523, 0.4529, 0.6271], ["Sc", 0.9688, 0.4781, 0.8319], ["O", 0.5047, 0.8581, 0.5496], ["N", 0.9751, 0.1025, 0.5717], ["O", 0.2788, 0.7124, 0.491], ["N", 0.4716, 0.0528, 0.8086], ["Sc", 0.8509, 0.2643, 0.5789], ["Sc", 0.5637, 0.7719, 0.6034], ["O", 0.1976, 0.7489, 0.5859], ["O", 0.5284, 0.2251, 0.8791], ["O", 0.6787, 0.9866, 0.7388], ["Sc", 0.5538, 0.8984, 0.8366], ["O", 0.4948, 0.0913, 0.5907], ["O", 0.1191, 0.1263, 0.9775], ["O", 0.4098, 0.8663, 0.4544], ["N", 0.8718, 0.8995, 0.4656], ["Sc", 0.4164, 0.3629, 0.9149], ["Sc", 0.0436, 0.2286, 0.7508], ["Sc", 0.5767, 0.0159, 0.5409], ["O", 0.4832, 0.3363, 0.5489], ["O", 0.1636, 0.7932, 0.671], ["O", 0.1567, 0.7069, 0.8801], ["N", 0.7971, 0.3707, 0.8648], ["Sc", 0.8459, 0.2146, 0.8237], ["Sc", 0.0981, 0.1901, 0.5248], ["O", 0.9455, 0.0851, 0.6715], ["Sc", 0.7258, 0.5391, 0.8963], ["Sc", 0.2802, 0.8601, 0.6281], ["Sc", 0.5944, 0.1332, 0.7628], ["Sc", 0.0358, 0.4674, 0.6921], ["Sc", 0.3448, 0.3897, 0.5153], ["O", 0.4958, 0.6305, 0.5622], ["O", 0.9223, 0.6061, 0.6659], ["N", 0.8736, 0.4065, 0.4651], ["Sc", 0.1583, 0.0766, 0.906], ["O", 0.6555, 0.8163, 0.7906], ["O", 0.3591, 0.375, 0.4493], ["N", 0.2753, 0.9658, 0.9394], ["N", 0.7639, 0.4303, 0.5692], ["O", 0.994, 0.1769, 0.8918], ["N", 0.6896, 0.4319, 0.6867], ["Sc", 0.3834, 0.2435, 0.593], ["O", 0.7777, 0.0076, 0.9465], ["O", 0.9086, 0.8042, 0.8127], ["O", 0.6583, 0.6995, 0.8675], ["N", 0.0654, 0.4239, 0.8861], ["O", 0.9352, 0.8455, 0.6372], ["N", 0.119, 0.6126, 0.9787], ["Sc", 0.6211, 0.3595, 0.8387], ["Sc", 0.9243, 0.3436, 0.9143], ["Sc", 0.532, 0.3231, 0.6958], ["O", 0.3632, 0.5782, 0.8046], ["O", 0.5454, 0.0498, 0.4798], ["O", 0.7887, 0.1881, 0.5005], ["Sc", 0.5541, 0.5729, 0.6677], ["O", 0.4011, 0.7564, 0.7403], ["O", 0.945, 0.0669, 0.7808], ["Sc", 0.0196, 0.6981, 0.768], ["O", 0.9157, 0.3365, 0.7218], ["Sc", 0.0314, 0.924, 0.6851], ["N", 0.4101, 0.7854, 0.8556], ["O", 0.0364, 0.0627, 0.4809], ["Sc", 0.8364, 0.9944, 0.6128], ["O", 0.1338, 0.5987, 0.7283], ["O", 0.9194, 0.8334, 0.7258], ["O", 0.0057, 0.3406, 0.543], ["O", 0.7821, 0.4907, 0.9524], ["O", 0.6794, 0.9046, 0.6416], ["O", 0.4745, 0.299, 0.9673], ["O", 0.6321, 0.7074, 0.7098], ["O", 0.0347, 0.5691, 0.4831], ["N", 0.6288, 0.5307, 0.7975], ["Sc", 0.2918, 0.3977, 0.6672], ["Sc", 0.5792, 0.47, 0.5738], ["Sc", 0.781, 0.7505, 0.6692], ["N", 0.7569, 0.0678, 0.8585], ["Sc", 0.6416, 0.1046, 0.9076], ["O", 0.5161, 0.9801, 0.8971], ["Sc", 0.1126, 0.4194, 0.5932], ["O", 0.4348, 0.2091, 0.7384], ["O", 0.6461, 0.1839, 0.6951], ["O", 0.2777, 0.3224, 0.8066], ["Sc", 0.9009, 0.4834, 0.5282], ["Sc", 0.2864, 0.6703, 0.6986], ["O", 0.1912, 0.0212, 0.65], ["N", 0.2428, 0.5026, 0.551], ["Sc", 0.9868, 0.7599, 0.8801], ["O", 0.1648, 0.3568, 0.7198], ["Sc", 0.8692, 0.0326, 0.5165], ["Sc", 0.3178, 0.1527, 0.7849], ["Sc", 0.5808, 0.0739, 0.6484], ["Sc", 0.5056, 0.6145, 0.851], ["Sc", 0.1493, 0.6419, 0.5299], ["Sc", 0.4021, 0.8421, 0.9171], ["O", 0.881, 0.5672, 0.7753], ["O", 0.448, 0.9804, 0.6839], ["O", 0.9637, 0.7768, 0.9449], ["O", 0.88, 0.6168, 0.8656], ["Sc", 0.8181, 0.2424, 0.6769], ["Sc", 0.4938, 0.6032, 0.7588], ["Sc", 0.057, 0.6846, 0.6266], ["Sc", 0.7581, 0.6764, 0.814], ["O", 0.1162, 0.5771, 0.808]]}, "structure_after_r2scan": {"lattice_angstrom": [[11.106, 0.0, 0.0], [0.0, 11.106, 0.0], [0.0, 0.0, 31.548]], "sites_fractional": [["Si", 0.98, 0.9812, 0.4418], ["Ge", 0.234, 0.2573, 0.4397], ["Si", 0.9754, 0.4967, 0.4414], ["Ge", 0.2806, 0.7685, 0.438], ["Si", 0.4853, 0.9878, 0.4384], ["Ge", 0.788, 0.2712, 0.4504], ["Si", 0.4688, 0.4741, 0.4391], ["Ge", 0.7552, 0.7946, 0.4446], ["Si", 0.1142, 0.3861, 0.3942], ["Ge", 0.3683, 0.1284, 0.3959], ["Si", 0.1212, 0.8746, 0.3986], ["Ge", 0.3847, 0.6236, 0.3926], ["Si", 0.6238, 0.3657, 0.4027], ["Ge", 0.8844, 0.1309, 0.3973], ["Si", 0.6238, 0.8882, 0.3922], ["Ge", 0.8661, 0.6378, 0.398], ["Si", 0.0037, 0.2533, 0.3519], ["Ge", 0.2445, 0.9988, 0.3528], ["Si", 0.0015, 0.7488, 0.3537], ["Ge", 0.2461, 0.5029, 0.3514], ["Si", 0.5043, 0.2482, 0.3543], ["Ge", 0.7533, 0.0099, 0.3518], ["Si", 0.5083, 0.7528, 0.3513], ["Ge", 0.7427, 0.499, 0.3557], ["Si", 0.1223, 0.125, 0.308], ["Ge", 0.3778, 0.375, 0.308], ["Si", 0.1223, 0.625, 0.308], ["Ge", 0.3778, 0.875, 0.308], ["Si", 0.6223, 0.125, 0.308], ["Ge", 0.8778, 0.375, 0.308], ["Si", 0.6223, 0.625, 0.308], ["Ge", 0.8778, 0.875, 0.308], ["Si", 0.0027, 0.0, 0.264], ["Ge", 0.2472, 0.25, 0.264], ["Si", 0.0027, 0.5, 0.264], ["Ge", 0.2472, 0.75, 0.264], ["Si", 0.5027, 0.0, 0.264], ["Ge", 0.7472, 0.25, 0.264], ["Si", 0.5027, 0.5, 0.264], ["Ge", 0.7472, 0.75, 0.264], ["Si", 0.1223, 0.375, 0.22], ["Ge", 0.3778, 0.125, 0.22], ["Si", 0.1223, 0.875, 0.22], ["Ge", 0.3778, 0.625, 0.22], ["Si", 0.6223, 0.375, 0.22], ["Ge", 0.8778, 0.125, 0.22], ["Si", 0.6223, 0.875, 0.22], ["Ge", 0.8778, 0.625, 0.22], ["Si", 0.0027, 0.25, 0.176], ["Ge", 0.2472, 0.0, 0.176], ["Si", 0.0027, 0.75, 0.176], ["Ge", 0.2472, 0.5, 0.176], ["Si", 0.5027, 0.25, 0.176], ["Ge", 0.7472, 0.0, 0.176], ["Si", 0.5027, 0.75, 0.176], ["Ge", 0.7472, 0.5, 0.176], ["Si", 0.1223, 0.125, 0.132], ["Ge", 0.3778, 0.375, 0.132], ["Si", 0.1223, 0.625, 0.132], ["Ge", 0.3778, 0.875, 0.132], ["Si", 0.6223, 0.125, 0.132], ["Ge", 0.8778, 0.375, 0.132], ["Si", 0.6223, 0.625, 0.132], ["Ge", 0.8778, 0.875, 0.132], ["Si", 0.008, 0.9912, 0.0888], ["Ge", 0.2476, 0.2487, 0.0868], ["Si", 0.0035, 0.4982, 0.0861], ["Ge", 0.2493, 0.7491, 0.0859], ["Si", 0.5007, 0.9956, 0.087], ["Ge", 0.7525, 0.2491, 0.0894], ["Si", 0.5052, 0.495, 0.0892], ["Ge", 0.7513, 0.7497, 0.0887], ["Si", 0.1216, 0.3693, 0.041], ["Ge", 0.3758, 0.1208, 0.0431], ["Si", 0.1196, 0.8691, 0.0403], ["Ge", 0.3883, 0.6213, 0.0445], ["Si", 0.6323, 0.3773, 0.0461], ["Ge", 0.8818, 0.1172, 0.0485], ["Si", 0.6216, 0.8648, 0.0437], ["Ge", 0.8787, 0.6278, 0.0433], ["Si", 0.0102, 0.2181, 0.0009], ["Ge", 0.2327, 0.0102, 0.995], ["Si", 0.0172, 0.725, 0.9949], ["Ge", 0.2436, 0.515, 0.9974], ["Si", 0.5267, 0.2338, 0.0072], ["Ge", 0.7323, 0.0155, 0.0036], ["Si", 0.5469, 0.7031, 0.0008], ["Ge", 0.7174, 0.5375, 0.0013], ["O", 0.7378, 0.9774, 0.5561], ["Sc", 0.0611, 0.1667, 0.6296], ["Sc", 0.3316, 0.5926, 0.5992], ["Sc", 0.2207, 0.4856, 0.7731], ["N", 0.4018, 0.7348, 0.6392], ["O", 0.9097, 0.2477, 0.9655], ["N", 0.3933, 0.5141, 0.7126], ["O", 0.2822, 0.243, 0.9007], ["Sc", 0.7511, 0.4413, 0.7534], ["Sc", 0.4835, 0.7216, 0.5054], ["O", 0.9973, 0.5875, 0.5707], ["N", 0.675, 0.6431, 0.6245], ["N", 0.7007, 0.2775, 0.7862], ["O", 0.6527, 0.7425, 0.4825], ["Sc", 0.8996, 0.0789, 0.9128], ["Sc", 0.3109, 0.1084, 0.6904], ["N", 0.2013, 0.2839, 0.6247], ["O", 0.4873, 0.5338, 0.4849], ["N", 0.3003, 0.493, 0.9445], ["Sc", 0.7978, 0.4968, 0.631], ["N", 0.9316, 0.34, 0.632], ["O", 0.6205, 0.1319, 0.9874], ["Sc", 0.1497, 0.5758, 0.9194], ["O", 0.4236, 0.2203, 0.6573], ["Sc", 0.2315, 0.7314, 0.8282], ["O", 0.7359, 0.162, 0.6202], ["Sc", 0.3998, 0.119, 0.8671], ["N", 0.21, 0.0993, 0.8409], ["O", 0.4994, 0.75, 0.9561], ["Sc", 0.0716, 0.9995, 0.8192], ["N", 0.1693, 0.5394, 0.6443], ["N", 0.5436, 0.4905, 0.8864], ["Sc", 0.8369, 0.9539, 0.7611], ["O", 0.1881, 0.1199, 0.7397], ["Sc", 0.5292, 0.8586, 0.7255], ["O", 0.12, 0.8405, 0.7955], ["Sc", 0.1411, 0.3066, 0.8545], ["N", 0.0096, 0.3336, 0.807], ["O", 0.2569, 0.2324, 0.5401], ["O", 0.013, 0.9641, 0.881], ["N", 0.4442, 0.452, 0.6255], ["Sc", 0.9556, 0.5037, 0.8332], ["O", 0.4975, 0.862, 0.5478], ["N", 0.9665, 0.1047, 0.5715], ["O", 0.2783, 0.7121, 0.4901], ["N", 0.4609, 0.0638, 0.8083], ["Sc", 0.8417, 0.2664, 0.5783], ["Sc", 0.5546, 0.7742, 0.6022], ["O", 0.192, 0.7485, 0.5824], ["O", 0.529, 0.2397, 0.8809], ["O", 0.6642, 0.9772, 0.7497], ["Sc", 0.5246, 0.8965, 0.8331], ["O", 0.4824, 0.093, 0.5908], ["O", 0.1078, 0.1234, 0.9792], ["O", 0.4054, 0.8694, 0.4527], ["N", 0.8676, 0.9003, 0.4648], ["Sc", 0.4187, 0.3717, 0.9153], ["Sc", 0.0402, 0.2483, 0.7522], ["Sc", 0.566, 0.0219, 0.5409], ["O", 0.4767, 0.3375, 0.5474], ["O", 0.1553, 0.7948, 0.6656], ["O", 0.1353, 0.7246, 0.8839], ["N", 0.7972, 0.405, 0.8636], ["Sc", 0.849, 0.2334, 0.8259], ["Sc", 0.0899, 0.1907, 0.5262], ["O", 0.9319, 0.0857, 0.67], ["Sc", 0.7198, 0.5647, 0.8949], ["Sc", 0.2732, 0.8625, 0.6242], ["Sc", 0.5859, 0.1391, 0.7638], ["Sc", 0.027, 0.4812, 0.6927], ["Sc", 0.3348, 0.3851, 0.5151], ["O", 0.4869, 0.6338, 0.5613], ["O", 0.9123, 0.6116, 0.6631], ["N", 0.8728, 0.405, 0.4633], ["Sc", 0.1653, 0.0982, 0.9067], ["O", 0.5682, 0.7775, 0.7873], ["O", 0.3578, 0.3772, 0.4483], ["N", 0.2737, 0.9752, 0.9418], ["N", 0.7577, 0.433, 0.5675], ["O", 0.0145, 0.2089, 0.8916], ["N", 0.6845, 0.4305, 0.6855], ["Sc", 0.3777, 0.2527, 0.5943], ["O", 0.7694, 0.9993, 0.9498], ["O", 0.8629, 0.8277, 0.8025], ["O", 0.6427, 0.7198, 0.8641], ["N", 0.0537, 0.451, 0.8894], ["O", 0.9267, 0.8485, 0.6325], ["N", 0.1147, 0.6145, 0.9845], ["Sc", 0.6208, 0.3728, 0.8393], ["Sc", 0.9104, 0.3671, 0.9153], ["Sc", 0.5264, 0.3236, 0.6958], ["O", 0.3485, 0.5951, 0.8046], ["O", 0.5428, 0.0522, 0.4784], ["O", 0.7841, 0.1897, 0.4998], ["Sc", 0.5438, 0.5736, 0.6674], ["O", 0.3777, 0.7638, 0.7352], ["O", 0.9418, 0.0931, 0.7834], ["Sc", 0.003, 0.7145, 0.7676], ["O", 0.9086, 0.3454, 0.7217], ["Sc", 0.03, 0.9268, 0.678], ["N", 0.3878, 0.7945, 0.8592], ["O", 0.0323, 0.0621, 0.4814], ["Sc", 0.8249, 0.9999, 0.6133], ["O", 0.1167, 0.6138, 0.7281], ["O", 0.9269, 0.8435, 0.721], ["O", 0.9984, 0.3415, 0.5424], ["O", 0.7837, 0.4979, 0.9511], ["O", 0.6709, 0.9085, 0.6409], ["O", 0.4759, 0.304, 0.9679], ["O", 0.625, 0.7125, 0.7069], ["O", 0.0303, 0.5728, 0.4811], ["N", 0.6178, 0.5313, 0.7963], ["Sc", 0.2833, 0.4046, 0.669], ["Sc", 0.571, 0.4729, 0.5723], ["Sc", 0.7699, 0.7519, 0.666], ["N", 0.773, 0.1255, 0.8739], ["Sc", 0.6355, 0.1155, 0.9133], ["O", 0.5134, 0.9897, 0.8944], ["Sc", 0.1035, 0.4203, 0.5938], ["O", 0.4296, 0.2197, 0.739], ["O", 0.6417, 0.1798, 0.6975], ["O", 0.2693, 0.3377, 0.8072], ["Sc", 0.895, 0.4853, 0.5282], ["Sc", 0.2728, 0.6733, 0.6958], ["O", 0.1833, 0.0251, 0.6494], ["N", 0.236, 0.5009, 0.5505], ["Sc", 0.97, 0.7849, 0.8888], ["O", 0.1572, 0.3738, 0.7206], ["Sc", 0.8627, 0.0343, 0.5174], ["Sc", 0.3077, 0.1695, 0.7848], ["Sc", 0.5704, 0.0779, 0.6483], ["Sc", 0.4916, 0.6284, 0.8494], ["Sc", 0.1445, 0.6413, 0.5293], ["Sc", 0.4032, 0.8583, 0.9189], ["O", 0.8674, 0.582, 0.7754], ["O", 0.4432, 0.9877, 0.6856], ["O", 0.9552, 0.7764, 0.9523], ["O", 0.8679, 0.6512, 0.8644], ["Sc", 0.8081, 0.251, 0.6767], ["Sc", 0.4815, 0.6178, 0.7595], ["Sc", 0.047, 0.6886, 0.6236], ["Sc", 0.7345, 0.6916, 0.8089], ["O", 0.105, 0.5962, 0.8087]]}, "definitions": "The barrier for holes is the channel's valence edge less the insulator's, and that for electrons is the insulator's conduction edge less the channel's. By our own rule, the glass's valence edge passes over one filled level for every 20 anions, which in oxides usually puts it 0.2 to 0.7 eV under the highest, and with nitrogen can put it further. Its conduction edge passes over up to as many empty levels that are spread over fewer than ten atoms.", "run_times": ["r²SCAN and HSE06 on the channel's crystal in our DFT code (8 atoms): 40 s on 16 vCPUs (AMD EPYC).", "melt, quench and vibrations of the glass with PET-MAD, 6 runs (106 atoms): 2,208 to 2,354 s each on 4 vCPUs (AMD EPYC).", "r²SCAN relaxation of the glass in our DFT code, 6 runs (106 atoms): 88 to 335 s each on 16 vCPUs (AMD EPYC, Intel Xeon).", "levels of the glass in our DFT code, once with HSE06 and twice with dielectric-dependent PBE0, 6 runs (106 atoms): 229 to 548 s each on 16 vCPUs (AMD EPYC, Intel Xeon).", "melt and quench of the insulator on the channel with PET-MAD, 10 runs (231 atoms): 506 to 1,883 s each on 16 vCPUs (AMD EPYC, Intel Xeon).", "r²SCAN relaxation of the stack in our DFT code, 10 runs (231 atoms): 159 to 809 s each on 16 vCPUs (AMD EPYC, Intel Xeon)."]}